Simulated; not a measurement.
{"property": "adsorption energy", "adsorbate": "NiCp2", "adsorbate_name": "bis(cyclopentadienyl)nickel", "adsorbate_formula": "C10H10Ni", "surface": "amorphous SiO₂ with 4.1 OH per nm²", "series": ["Adsorption of the compounds MCp2 on amorphous SiO₂ with 4.1 OH per nm², changing the central atom M", "Adsorption of NiCp2 on hydroxylated amorphous oxides, changing the oxide", "Adsorption of NiCp2 on hydroxylated SiO₂, changing its form and face", "Adsorption of NiCp2 on the metals, nitrides and oxides that meet in selective deposition, changing the surface"], "definition": "The energy of the slab with one adsorbate, less those of the relaxed clean slab and the free adsorbate, so that a negative one means binding. It has no zero-point, thermal or spin–orbit term.", "method": "Plane-wave PAW DFT, with a dipole correction and Gaussian smearing of 0.01 eV, extrapolated to none. r²SCAN+rVV10 relaxed the slabs at a cutoff of 570 eV with the Γ point. rev-vdW-DF2, RPBE-D3, HSE06-D3 and ωB97M-V are self-consistent single points on those structures, at 510 eV (570 for ωB97M-V). D3 is the dftd3 library's, with zero damping for RPBE and Becke–Johnson damping for HSE06. The free adsorbate is in a box, at Γ, relaxed from a conformer that the learned potential OrbMol chose. The DFT code's cutoffs are the middle of a smooth edge, and its single points have its search for lower electronic states. Its runs with the adsorbate are spin-polarised, with a free moment.", "slab": "The slab was cut from a glass that the learned potential PET-MAD-S 1.6 quenched from the melt, and that r²SCAN+rVV10 relaxed to zero stress. Its lower part is held, and the cut bonds there are capped with H or OH. That potential chose which silanols to condense, and annealed the top, and r²SCAN+rVV10 then chose among several forms. Its cell has 60 O, 29 Si and 12 H, and one adsorbate on one side, which is 0.69 per nm².", "search": "The learned potential PET-MAD with D3 and another learned potential proposed poses from 240 starts and 48 further moves. DFT took a few steps in 14 trials, and went on to relax 4. The search was for the whole molecule, and didn't look for its reactions, whose products may lie much lower. A further search with PET-MAD, from 80 more starts, let the molecule's ligands slip on its metal, and DFT's trials include its best whole poses. Starts were put in contact, so a barrier may lie between the gas and a structure here.", "known_errors": "Against 14 measured energies of small molecules on hydroxylated silica, r²SCAN+rVV10 failed our check. It missed them by 0.51 eV on average (95% of their mean), mostly binding too strongly, and changes between like cases by 0.30 eV (326%). The other methods' errors in the energies were 83% in rev-vdW-DF2, 78% in RPBE-D3, 101% in HSE06-D3 and 93% in ωB97M-V. All but one of those cases set a powder against the best site of a small patch of glass, which has deep hollows and strained Si. They leave out additions across a Si–O bond, by a rule made after the first results. On quartz, the one crystal, r²SCAN+rVV10's error was 5%. None of those adsorbates had Ni. In 76 adsorptions of molecules on silicon and, less often, its oxide and nitride, mostly weak ones, the mean differences from our values corrected to CCSD(T) were 8% (0.05 eV) for r²SCAN+rVV10, 10% for rev-vdW-DF2, 12% for ωB97M-V, 15% for RPBE-D3 and 17% for HSE06-D3. In 70 random cases, two searches that were at least as thorough as this one differed by over 0.05 eV in five (by up to 1.2 eV, or about 50%), and in a sixth only one of them found a minimum with the molecule whole. So a lower structure is missed in a few per cent or more. In 25 cases, 1.3 to 2 times the area moved the energy by 0.02 eV on average (1%), and 0.19 at most. In 27 cases on nine crystalline faces, a slab half as thick again moved it by 0.01 eV on average (1%) and 0.08 at most, but on rutile TiO₂(110) the thickness moved it by up to 0.3 eV (12%). ", "notes": ["This is one patch of 1.5 nm² of one glass, whose sites differ from each other and from other patches'. It has strained small rings, and hollows about 5 Å deep.", "The energies here count from a higher, metastable form."], "adsorption_energy_eV": {"r²SCAN+rVV10": -0.85, "rev-vdW-DF2": -0.77, "RPBE-D3": -0.84, "HSE06-D3": -0.94, "ωB97M-V": -0.89}, "agreement": "The 5 functionals agree on the sign. They span 0.17 eV, or 20% of r²SCAN+rVV10's value.", "log10_of_the_desorption_rate_per_s": {"about": "Only an estimate, which takes the binding energy for the barrier. Its prefactor of 1e16 per second is assumed, and could be off by two or three powers of ten. Each 0.1 eV of error in the energy is about another, and r²SCAN+rVV10 mostly binds too strongly, so the true rate is probably higher, and may lie outside the range. A reaction may come first.", "150 °C": {"r²SCAN+rVV10": 6, "range_over_the_functionals": [5, 7]}, "300 °C": {"r²SCAN+rVV10": 9, "range_over_the_functionals": [8, 9]}}, "in_r²SCAN+rVV10": {"geometry": {"about": "A bond here is a distance within 0.4 Å of the sum of two covalent radii, or 0.3 Å with H.", "binding": "No atom of it is within bonding distance of the surface, and it has no ordinary hydrogen bond.", "pair_that_comes_nearest_to_a_bond_ang": {"adsorbate C to surface H": 2.17}, "height_of_its_lowest_C_over_the_outermost_O_ang": -0.84, "its_most_changed_bonds_free_and_adsorbed_ang": {"Ni–C": [[2.168, 2.184], [2.168, 2.159], [2.168, 2.177], [2.168, 2.162]], "C–C": [[1.421, 1.431], [1.421, 1.425], [1.421, 1.419], [1.421, 1.423]]}, "largest_move_in_the_slab_but_for_H_ang": {"O": 0.24}, "shortest_distance_to_its_periodic_images_ang": 6.95}, "parts_of_the_energy_eV": {"straining_the_slab": 0.12, "straining_the_adsorbate": 0.02, "joining_the_two_in_those_shapes": -0.99}, "rVV10's_term_within_the_whole_eV": -0.49, "bader_charges_e": {"net_on_the_adsorbate's_atoms": 0.06}, "dipole_of_the_free_adsorbate_debye": 0.0, "shift_of_the_vacuum_level_on_adsorption_eV": -0.08, "moments_muB": {"free_adsorbate": 2.0, "clean_slab": 0.0, "slab_with_the_adsorbate": 2.0, "of_which_on_the_adsorbate_by_hirshfeld": 1.96}, "structure": {"about": "In Å, from the slab's nearest atom, with z along the outward normal.", "cell_ang": [[12.048, 0.0, 0.0], [-0.184, 12.041, 0.0], [0.0, 0.0, 32.0]], "adsorbate": ["Ni 2.96 2.78 0.97", "C 4.26 3.72 2.43", "C 4.79 3.93 1.13", "C 3.84 4.67 0.38", "C 2.71 4.91 1.22", "C 2.98 4.32 2.49", "H 4.74 3.17 3.22", "H 5.74 3.57 0.77", "H 3.94 4.98 -0.65", "H 1.83 5.47 0.96", "H 2.31 4.33 3.34", "C 1.25 1.44 1.04", "C 2.38 0.79 1.61", "C 3.38 0.68 0.61", "C 2.88 1.26 -0.58", "C 1.56 1.72 -0.33", "H 0.33 1.66 1.56", "H 2.47 0.45 2.64", "H 4.37 0.25 0.73", "H 3.41 1.35 -1.52", "H 0.90 2.19 -1.04"], "nearest_atoms_of_the_slab": ["H 0.00 0.00 0.00", "H 0.06 3.76 0.35", "H 7.72 2.41 0.13", "O 0.24 6.55 -0.50", "O 2.06 5.92 -2.19", "O 1.80 3.31 -3.27", "O 2.05 0.66 -3.71", "O 6.31 -0.54 -0.95", "O 7.42 1.48 0.26", "O -0.77 4.12 0.01", "O -0.85 -0.46 -0.05", "O 8.50 3.80 -0.31", "O -1.22 0.55 -2.49", "Si 1.27 7.22 -1.56", "O 7.22 6.08 -0.53", "O 3.06 -1.67 -2.65", "Si 1.39 2.05 -4.25", "O -0.22 4.86 -2.53", "Si -0.74 5.36 -1.05", "O 4.85 -2.63 -0.97", "Si 1.28 4.86 -3.16", "O 2.37 8.26 -1.04", "Si 2.11 -0.98 -3.77", "O -0.23 2.02 -4.34", "Si 7.48 0.57 -1.05", "Si 8.36 5.17 -1.19", "Si 6.24 -2.03 -1.52", "H 9.39 3.67 0.05"]}}, "orbital_levels_from_the_vacuum_eV": {"about": "A thin slab's edges differ from a thick crystal's, and may be those of either face. An empty level within 1.2 eV of the vacuum is left out.", "r²SCAN+rVV10": {"clean_slab_over_the_whole_zone": {"highest_filled": -8.15, "lowest_empty": -1.94}, "free_adsorbate": {"highest_filled": -4.05, "lowest_empty": -2.15}, "with_the_adsorbate_on_the_mesh": {"highest_filled": -4.41, "lowest_empty": -2.58, "shares_of_those_on_the_adsorbate": [0.99, 0.97]}}, "HSE06": {"clean_slab_over_the_whole_zone": {"highest_filled": -9.09, "lowest_empty": -1.75}, "free_adsorbate": {"highest_filled": -4.79, "lowest_empty": -1.28}, "with_the_adsorbate_on_the_mesh": {"highest_filled": -5.12, "lowest_empty": -1.67, "shares_of_those_on_the_adsorbate": [0.99, 0.94]}}}, "runs_below": "They are those on the slab with its adsorbate, and any that ran out of memory. The references' had like inputs, and are left out with their warnings. The first steps were stopped after six on purpose, which the DFT code can call a failure.", "run_times": ["relaxations with a learned potential, and not DFT (122 atoms): 69 s on one shared H100.", "search for poses with the learned potential PET-MAD-S 1.6.0 and D3, 2 runs (122 atoms): 1,044 to 1,341 s each on 16 vCPUs (Intel Xeon).", "r²SCAN+rVV10 first steps from several poses in the DFT code, 4 runs (122 atoms): 351 to 939 s each on 8 vCPUs (AMD EPYC, Intel Xeon).", "r²SCAN+rVV10 relaxation, 6 runs (122 atoms): 60 to 628 s each on 8 vCPUs (AMD EPYC, Intel Xeon).", "r²SCAN+rVV10 single point, 2 runs (122 atoms): 169 to 423 s each on 8 vCPUs (AMD EPYC).", "rev-vdW-DF2 and RPBE single points (122 atoms): 137 s on 8 vCPUs (AMD EPYC).", "HSE06 single point (122 atoms): 24 s on one H200.", "ωB97M-V single point (122 atoms): 52 s on one H200."]}